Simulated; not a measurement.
{"formula": "Sr3Bi2Te2S4", "space_group": "R-3m", "property": "phonon spectrum", "method": {"name": "harmonic phonons by finite displacements in r²SCAN+rVV10", "program": "The DFT code for the forces and phonopy 4.13 for the interpolation, with our own scripts for the force constants and sums", "known_error": "In our tests of r²SCAN on insulators without moments, the highest optical frequency at Γ, without any longitudinal shift, was typically 1.3% from the measured one (91 crystals) and the entropy at 298 K 1.2% (62), with nine in ten within about 6 and 4%, but one soft polar mode was 30% too low."}, "notes": ["The force constants are from frozen waves at 4 distinct wavevectors, on a superlattice that is at least 8 Å across.", "The LO–TO splitting is from Born charges and ε∞ found by perturbation theory with r²SCAN.", "The optical frequencies at Γ are without the shift of the longitudinal modes.", "The sums over the modes are given whether or not the crystal survives to each temperature, and leave out anharmonicity and thermal expansion.", "An instability between the calculated wavevectors could be missed, as could a weak one to a uniform strain.", "The Debye temperature is that of a Debye spectrum with the same mean frequency, and can lie far from the usual one, which rests on the sound waves.", "The dispersion's lines are in the reciprocal axes of the conventional cell, and run from Γ up to the wave that doubles the primitive cell. A point with * is interpolated, which is least sure for the lowest branches, and can make a real mode imaginary. At ζ = 0 the longitudinal modes have their shift for that direction. On a superlattice under 10 Å across, a low mode with * can be off by half or more, as one was in our test of HfVGe.", "Wavevectors q are in the reciprocal axes of the conventional cell.", "The vibrations are calculated without spin–orbit coupling, which can shift them with such heavy atoms.", "The remaining notes are on the crystal's structure and ground state.", "The ground state's two gaps alone don't show whether spin–orbit coupling has inverted the bands.", "Without spin–orbit coupling, the gap in r²SCAN+rVV10 of a compound of Pb, Bi or Po can be far wider than the real one, as it is in PbTe and Bi₂Te₃.", "With spin–orbit coupling a gap in r²SCAN+rVV10 is usually too narrow, unless the bands are inverted, so it needn't be nearer the real one than the gap without."], "caution": "Some of these results are doubtful; see the notes after them.", "values": {"has_imaginary_modes": false, "highest_frequency_cm-1": 287, "optical_frequencies_at_gamma_cm-1": [22, 22, 37, 40, 40, 68, 69, 69, 92, 92, 107, 107, 108, 108, 115, 151, 159, 164, 179, 179, 180, 180, 191, 191, 192, 192, 200, 248, 263, 273], "highest_longitudinal_frequency_at_gamma_cm-1": 287, "frequencies_at_zone_boundary_cm-1": {"q = (0, 0, 3/2)": [12, 12, 19, 19, 19, 29, 40, 40, 67, 67, 70, 94, 94, 105, 105, 110, 110, 114, 152, 159, 166, 179, 179, 180, 180, 191, 191, 192, 192, 247, 255, 273, 286], "q = (1/2, 0, 1/2)": [44, 45, 46, 47, 67, 69, 82, 87, 93, 97, 98, 106, 106, 107, 114, 114, 131, 136, 141, 151, 170, 179, 179, 180, 183, 194, 195, 199, 200, 204, 213, 231, 246], "q = (0, 1/2, 1)": [44, 45, 46, 47, 67, 69, 84, 84, 91, 99, 99, 104, 106, 108, 112, 116, 131, 134, 142, 150, 170, 179, 180, 181, 183, 195, 195, 198, 200, 204, 213, 231, 246]}, "dispersion_cm-1": {"(ζ, 0, 0)": {"ζ = 0": [0, 0, 0, 22, 22, 37, 40, 46, 68, 69, 69, 92, 98, 107, 108, 108, 115, 121, 151, 159, 164, 179, 180, 180, 186, 191, 192, 192, 200, 245, 248, 263, 273], "ζ = 3/4*": [36, 37, 38, 40, 58, 61, 71, 80, 81, 95, 96, 106, 109, 111, 115, 121, 127, 134, 143, 144, 146, 171, 175, 176, 187, 192, 199, 200, 206, 212, 230, 240, 250], "ζ = 3/2": [44, 45, 46, 47, 67, 69, 84, 84, 91, 99, 99, 104, 106, 108, 112, 116, 131, 134, 142, 150, 170, 179, 180, 181, 183, 195, 195, 198, 200, 204, 213, 231, 246]}, "(ζ, ζ, 0)": {"ζ = 0": [0, 0, 0, 22, 22, 37, 40, 46, 68, 69, 69, 92, 98, 107, 108, 108, 115, 121, 151, 159, 164, 179, 180, 180, 186, 191, 192, 192, 200, 245, 248, 263, 273], "ζ = 1/3*": [37, 38, 46, 46, 76, 76, 95, 95, 106, 108, 109, 110, 111, 117, 118, 130, 130, 133, 135, 143, 143, 179, 179, 180, 181, 188, 188, 205, 205, 218, 223, 223, 223], "ζ = 1/2": [44, 45, 46, 47, 67, 69, 84, 84, 91, 99, 99, 104, 106, 108, 112, 116, 131, 134, 142, 150, 170, 179, 180, 181, 183, 195, 195, 198, 200, 204, 213, 231, 246]}, "(0, 0, ζ)": {"ζ = 0": [0, 0, 0, 22, 22, 37, 40, 40, 68, 69, 69, 92, 92, 107, 107, 108, 108, 115, 152, 159, 166, 179, 179, 180, 180, 191, 191, 192, 192, 248, 255, 273, 287], "ζ = 3/4*": [8, 8, 12, 21, 21, 34, 40, 40, 68, 68, 69, 93, 93, 106, 106, 109, 109, 114, 152, 159, 166, 179, 179, 180, 180, 191, 191, 192, 192, 247, 255, 273, 286], "ζ = 3/2": [12, 12, 19, 19, 19, 29, 40, 40, 67, 67, 70, 94, 94, 105, 105, 110, 110, 114, 152, 159, 166, 179, 179, 180, 180, 191, 191, 192, 192, 247, 255, 273, 286]}}, "density_of_states": {"bin_width_cm-1": 20, "percent_of_modes": [0, 5, 9, 7, 10, 16, 10, 6, 8, 13, 9, 4, 3, 0, 0]}, "mean_frequency_cm-1": 134, "mean_frequency_by_element_cm-1": {"Sr": 121, "Bi": 73, "Te": 100, "S": 191}, "debye_temperature_of_the_mean_frequency_K": 257, "widest_gap_cm-1": 0, "zero_point_energy_meV_per_atom": 24.9, "vibrational_free_energy_meV_per_atom": {"50 K": 24, "100 K": 18, "200 K": -6, "298 K": -42, "600 K": -196, "1000 K": -459}, "vibrational_entropy_J_per_K_mol_atoms": {"50 K": 6.0, "100 K": 15.8, "200 K": 30.3, "298 K": 39.6, "600 K": 56.7, "1000 K": 69.3}, "isochoric_heat_capacity_J_per_K_mol_atoms": {"50 K": 9.9, "100 K": 18.1, "200 K": 22.8, "298 K": 23.9, "600 K": 24.7, "1000 K": 24.9}, "isochoric_specific_heat_at_298_K_J_per_g_K": 0.247, "mean_on_site_force_constant_N_per_m": {"Sr": 84, "Bi": 88, "Te": 85, "S": 72}, "rms_displacement_along_one_axis_at_298_K_Å": {"Sr": 0.094, "Bi": 0.119, "Te": 0.109, "S": 0.1}, "rms_displacement_along_one_axis_at_0_K_Å": {"Sr": 0.042, "Bi": 0.038, "Te": 0.04, "S": 0.055}, "rms_displacement_by_axis_at_298_K_Å": {"Sr": {"c": 0.1, "perpendicular to c": 0.091}, "Bi": {"c": 0.132, "perpendicular to c": 0.111}, "Te": {"c": 0.116, "perpendicular to c": 0.105}, "S": {"c": 0.103, "perpendicular to c": 0.099}}}, "structure": {"cell": {"a": 4.261, "c": 61.865}, "sites": [["Sr", "3a", 0, 0, 0], ["Sr", "6c", 0, 0, 0.2773], ["Bi", "6c", 0, 0, 0.4458], ["Te", "6c", 0, 0, 0.1923], ["S", "6c", 0, 0, 0.0835], ["S", "6c", 0, 0, 0.3614]], "relaxed_in": "r²SCAN+rVV10", "starting_structure": "a calculated one, made by putting other elements into a structure from the Materials Project or the Crystallography Open Database and relaxing it with the learned potential PET-OMat"}, "ground_state": {"method": "r²SCAN+rVV10", "program": "dft", "energy_above_hull_meV_per_atom": 12, "magnetic_order": "none"}, "notes_on_the_results": {"notes": ["The zone's boundary is listed only where a wave doubles the cell. The softest mode there has 43% of its kinetic energy on Bi, 24% on Sr, 22% on Te and 11% on S, and moves the atoms mostly perpendicular to c.", "The spectrum has no gap wider than 6 cm⁻¹.", "The displacements are rough, since they rest on long waves that slide layers, chains or molecules past one another."]}, "run_times": {"this_property": ["r²SCAN+rVV10 single point (11 atoms, 128 k-points): 15 s on 4 vCPUs (AMD EPYC).", "r²SCAN+rVV10 single point, 42 runs: from 13 s (11 atoms, 128 k-points) to 65 s (22 atoms, 64 k-points) on 16 vCPUs, summing to 18 min.", "r²SCAN DFPT permittivity and Born charges with their ground state (11 atoms, 100 k-points, further k-points of its own for the field's response): 41 s on 16 vCPUs (AMD EPYC).", "phonopy, phonon spectrum and thermal properties from given force constants (11 atoms): 3 s on 4 vCPUs (AMD EPYC).", "phonopy, phonon density of states from given force constants (11 atoms): 2 s on 4 vCPUs (AMD EPYC).", "phonopy, phonon dispersion from given force constants (11 atoms): 2 s on 4 vCPUs (AMD EPYC).", "Together these used 5.0 vCPU-hours."]}}